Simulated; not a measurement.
{"formula": "YScTe3", "space_group": "P2_1/m", "property": "spin–orbit splittings at the band edges", "method": {"name": "r²SCAN with spin–orbit coupling", "program": "dft", "known_error": "In our tests on 11 semiconductors with no atom heavier than tellurium, r²SCAN's split-off energies were typically 5% under the measured ones (in Carrier and Wei, arXiv:cond-mat/0403409), while its gaps are usually too narrow, and its spin splittings have had only one test against measurement (Sakano et al., arXiv:1205.3005)."}, "notes": ["The bands, and so the gap, were made self-consistent with spin–orbit coupling, with no atom moved.", "The crystal has an inversion, which with time reversal keeps every level twofold, so no band's spins are split.", "Coordinates of k are in the reciprocal axes of the conventional cell.", "The remaining notes are on the crystal's structure and ground state.", "Without spin–orbit coupling, a narrow gap in r²SCAN+rVV10 of a compound of Sb, Te, Hg or Tl can be too wide as well as too narrow.", "With spin–orbit coupling a gap in r²SCAN+rVV10 is usually too narrow, so it needn't be nearer the real one than the gap without."], "values": {"r²SCAN_gap_without_the_coupling_eV": 0.67, "r²SCAN_gap_with_the_coupling_eV": 0.44, "valence_top_at": "Γ", "conduction_bottom_at": "near k = (0.1, 0, 0.21)", "valence_spin_splitting_meV": 0, "valence_spin_splitting_coefficient_α_eV_Å": 0, "conduction_spin_splitting_meV": 0, "conduction_spin_splitting_coefficient_α_eV_Å": 0}, "structure": {"cell": {"a": 7.252, "b": 4.233, "c": 10.797, "beta": 101.26}, "sites": [["Y", "2e", 0.1396, 0.25, 0.1485], ["Sc", "2e", 0.2701, 0.25, 0.5111], ["Te", "2e", 0.5319, 0.25, 0.3365], ["Te", "2e", 0.7403, 0.25, 0.0103], ["Te", "2e", 0.9571, 0.25, 0.6504]], "relaxed_in": "r²SCAN+rVV10", "starting_structure": "a calculated one from the Alexandria database"}, "ground_state": {"method": "r²SCAN+rVV10", "program": "dft", "energy_above_hull_meV_per_atom": 42, "magnetic_order": "none"}, "notes_on_the_results": {"notes": ["Without the coupling, the valence edge at Γ has three levels within 235 meV. With it, the second pair of levels there lies 128 meV lower than the first, and the third 885 meV lower. The closest fit to one threefold level has a split-off energy of 802 meV. That doesn't count as a value, since without the coupling another level lies 714 meV lower, and the coupling here may be strong enough to mingle the two.", "Without the coupling, the conduction edge isn't a threefold level that lies clear of the other bands, so it gets no split-off energy."]}, "run_times": {"this_property": ["r²SCAN single point, 2 runs (10 atoms): 13 s (32 k-points) and 24 s (120 k-points) on 4 vCPUs (AMD EPYC).", "r²SCAN single point with band energies (10 atoms, 72 k-points, bands at 126 k-points): 16 s on 16 vCPUs (AMD EPYC).", "r²SCAN single point with band energies, 3 runs (10 atoms, 72 k-points): from 15 s (bands at 6 k-points) to 21 s (bands at 22 k-points) on 4 vCPUs (AMD EPYC), summing to 55 s.", "r²SCAN+SOC single point with band energies (10 atoms, 48 k-points, with a search for the band edges over many further k-points): 21 s on 16 vCPUs (AMD EPYC).", "Together these used 16 vCPU-minutes."]}}